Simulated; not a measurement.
{"formula": "LiNpN2", "space_group": "I4_1/amd", "property": "band gap", "method": {"name": "HSE06, without phonons or spin–orbit coupling", "program": "The DFT code, with its own PAW data", "known_error": "We have no test on such magnets, and in our tests on four magnetic dioxides of actinides HSE06 missed the measured gap by 0.3 eV on average."}, "notes": ["HSE06 with spin–orbit coupling isn't set up here for magnets.", "Spin–orbit coupling, which is left out, splits a partly filled f shell, and may change this gap markedly.", "The remaining notes are on the crystal's structure and ground state.", "A partly filled 5f shell has several states in r²SCAN, and a calculation can end in one that is up to 0.1 eV per atom above the lowest, with another gap and another ranking of the magnetic orders. In our tests, r²SCAN's volumes for metals with moments on uranium, plutonium or americium ran from 6% too small to 15% too large.", "The ground state's moments on neptunium are the spins alone, without the orbital moments that spin–orbit coupling brings. The real moments on neptunium, and their order, may be quite different, and in many such metals they vanish.", "DFT can miss strong correlation in the 5f bands of neptunium, so the real states at the Fermi level may be quite different.", "r²SCAN can give a metal moments that are too large, or that the real one lacks, and can choose the wrong order."], "structure": {"origin_choice": 2, "cell": {"a": 4.373, "c": 10.879}, "sites": [["Li", "4a", 0, 0.75, 0.125], ["Np", "4b", 0, 0.25, 0.375], ["N", "8e", 0, 0.25, 0.1673]], "relaxed_in": "r²SCAN", "starting_structure": "a calculated one, made by putting other elements into a structure from the Materials Project or the Crystallography Open Database and relaxing it with the learned potential PET-OMat"}, "values": {"band_gap_eV": 1.14, "gap_type": null, "least_direct_gap_eV": null, "band_gap_with_spin_orbit_eV": null}, "ground_state": {"method": "r²SCAN", "program": "dft", "energy_above_hull_meV_per_atom": 3, "band_gap_eV": 0.0, "band_gap_with_spin_orbit_eV": 0.0, "magnetic_order": "ferromagnetic"}, "notes_on_the_results": {"notes": ["By itself the majority spin has a gap of 1.14 eV, and the minority spin one of 2.99.", "The band edges were sought over the whole zone, but the least direct gap wasn't.", "HSE06's state is the lowest that the DFT code found in a search among other orbitals, spin states and valences, in the ground state's cell and magnetic order.", "It lies 24 meV per atom below the state that HSE06 reaches without a search, which has no gap.", "Its electrons have less symmetry than the structure, which wasn't relaxed in that state.", "A distortion would probably widen the gap.", "The search can miss a lower state, and doesn't try orders of the charges or orbitals that need a larger cell.", "The gap is from a k-mesh of 147 points, and changes by under 1% on one of 400.", "The structure was relaxed as a metal's, since r²SCAN leaves it no gap."]}, "run_times": {"this_property": ["HSE06 single point (8 atoms, 147 k-points, spin-polarised): 51 s on 16 vCPUs (Intel Xeon).", "HSE06 search for a lower state of the electrons (8 atoms, 147 k-points, spin-polarised): 28 min on 16 vCPUs (Intel Xeon).", "HSE06 single point with a search for the band edges (8 atoms, 147 k-points, spin-polarised): 46 s on 16 vCPUs (Intel Xeon).", "HSE06 single point with a search for the band edges, on a denser k-mesh (8 atoms, 400 k-points, spin-polarised): 1.7 min on 16 vCPUs (Intel Xeon).", "Together these used 8.3 vCPU-hours."]}}